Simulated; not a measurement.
{"material": "an amorphous solid of 70.0% TeO₂, 19.0% WO₃, 7.0% Na₂O, 4.0% Nb₂O₅ by moles", "nominal_atomic_percent": {"Na": 4.18, "Nb": 2.39, "O": 66.87, "Te": 20.9, "W": 5.67}, "how_its_cells_were_made": "The learned potential PET-MAD-S 1.6 cooled 6 melts of about 100 atoms (starting temperature 2500 to 2900 K) at 56 to 63 K/ps, with its pressure corrected to DFT's, to 45% of their starting temperature, and then to 300 K in a few ps. VASP, in r²SCAN+rVV10 without spin, then relaxed each glass's atoms and volume at 0 K. Springs kept the hot anions from pairing. So fast a quench leaves more disorder than a real glass has, and the composition may really crystallise or unmix.", "cells": 6, "density": {"method": "The volume that VASP's r²SCAN+rVV10 gave after the learned potential's quench.", "known_error": "It was 4% from the measured density (root mean square) in 45 oxide glasses and dense films.", "g_per_cm3": 5.59}, "thermal_conductivity": {"method": "Calculated by the harmonic theory of Allen and Feldman, in r²SCAN+rVV10 without spin, by our plane-wave PAW DFT code. That relaxed each cell's atoms again at its volume, to 0.003 eV/Å, and found its force constants by perturbation theory, at 500 eV and Γ. They were interpolated to 4×4×4 wavevectors, with the long-ranged forces of the Born charges. A mode's diffusivity sums its couplings to the others by the heat flux, and we gave that sum's delta function a Gaussian's standard deviation of 0.91 to 0.96 meV, which is four spacings of the lower half of the modes. The modes have Bose–Einstein statistics, and the structure is frozen at every temperature. Anharmonicity, the long free paths of sound waves, any electrons' heat and a film's interfaces are left out.", "known_error": "It usually reads low, and it failed its check on films. For about 55 bulk oxide glasses at room temperature, it gave a median 0.8 of the measured value, and 0.65 to 1.1 for eight in ten. About a quarter of those were measured as diffusivities, which we multiplied by our own heat capacities. For 19 oxide and nitride films the median was 0.8 too, but that range was 0.5 to 1.6, and it predicted the changes between one laboratory's films no better than assuming none. In–Zn and In–Ga–Zn oxides read 0.45 to 0.75, and no oxide of Hf or Zr could be checked. Other temperatures are nearly unchecked, and the cold values can be much lower still, as Si₃N₄'s was at 100 K.", "numerical_tests": "In tests on three to fourteen oxide cells each, other k-points, a higher cutoff or HSE06 moved the value at 300 K by under 2%. Twice the atoms moved Al₂O₃'s by 2%, and SiO₂'s by −1 ± 8%. VASP's force constants, with our own sum, agreed within 3% in two cells.", "cautions": ["Some of these results are doubtful; see the notes after them."], "at_300_k_w_per_m_k": 0.501, "its_standard_error_over_the_cells": 0.01, "by_cell_at_300_k_w_per_m_k": {"1": 0.476, "2": 0.556, "3": 0.484, "4": 0.507, "5": 0.499, "6": 0.482}, "thermal_diffusivity_at_300_k_mm2_per_s": 0.238, "by_temperature_w_per_m_k": {"100 K": 0.287, "150 K": 0.37, "200 K": 0.428, "250 K": 0.47, "300 K": 0.501, "400 K": 0.54, "500 K": 0.563, "600 K": 0.577}, "notes_on_the_results": {"cautions": ["In cells 1, 4 and 6, some interpolated modes away from Γ are imaginary, and are left out."]}}, "minimum_thermal_conductivity": {"method": "Cahill and Pohl's formula, for comparison, with the speeds of sound from Voigt's averages of VASP's r²SCAN+rVV10 elastic constants. For those a learned potential proposed how the ions follow a strain.", "known_error": "For about 75 oxides and nitrides, the value at 300 K was a median 1.0 times the measured one, and 0.7 to 1.6 for eight in ten. Such cells' Young's moduli average about a fifth under the measured ones, so the speeds are probably a tenth low.", "longitudinal_and_transverse_speeds_km_per_s": [3.27, 1.84], "at_300_k_w_per_m_k": 0.6, "at_high_temperature_w_per_m_k": 0.63}, "thermodynamics": {"method": "Our harmonic sums over the same r²SCAN+rVV10 modes of our DFT code, at constant volume.", "known_error": "They weren't checked against measurements. They leave out anharmonicity, expansion, the glass transition and the configurational entropy.", "heat_capacity_j_per_g_k": {"100 K": 0.183, "150 K": 0.255, "200 K": 0.308, "250 K": 0.348, "300 K": 0.377, "400 K": 0.415, "500 K": 0.438, "600 K": 0.452}, "vibrational_entropy_at_300_k_j_per_k_and_mole_of_atoms": 23.2, "zero_point_energy_mev_per_atom": 64.8}, "vibrations": {"method": "Our sums over the same harmonic r²SCAN+rVV10 modes and Allen–Feldman diffusivities of our DFT code, with the cells pooled. A participation ratio is 1 where all atoms share a mode's energy equally.", "known_error": "They weren't checked against measurements. In four cells of various glasses, VASP's wavenumbers agreed within about 5 cm⁻¹ (root mean square). So small a cell describes the lowest band poorly, and overstates a localised mode's participation ratio.", "columns": ["per cent of the modes", "their mean diffusivity in mm²/s", "per cent of the conductivity at 300 K", "their mean participation ratio at Γ", "per cent of the infrared intensity at Γ, by the Born charges of every cell"], "by_wavenumber_per_cm": {"0 to 100": [14.7, 0.38, 30.4, 0.28, 2.7], "100 to 200": [20.2, 0.229, 24.2, 0.35, 8.0], "200 to 300": [17.1, 0.215, 17.9, 0.34, 12.6], "300 to 400": [13.2, 0.207, 11.9, 0.3, 15.2], "400 to 500": [9.2, 0.131, 4.6, 0.16, 10.0], "500 to 600": [5.7, 0.126, 2.3, 0.11, 16.6], "600 to 700": [7.7, 0.236, 4.7, 0.17, 20.3], "700 to 800": [6.2, 0.256, 3.3, 0.16, 8.7], "800 to 900": [3.7, 0.118, 0.7, 0.08, 4.4], "900 to 1000": [2.1, 0.021, 0.1, 0.03, 1.5], "1000 to 1100": [0.1, 0.003, 0.0, 0.01, 0.1]}}, "dielectric_response": {"method": "Perturbation theory in r²SCAN+rVV10 by our DFT code, on a shifted 2×2×2 mesh, with the ions' part from the harmonic modes at Γ. One soft mode can dominate that part in a cell, so these are medians over every cell.", "known_error": "These weren't themselves checked against measurements. In 356 oxide cells both constants were a median 2% above those of a method in VASP, whose static constant erred by about 25% against measured oxides. That one was 1.6 to 1.8 times too high for five of nine films with much La or Zr, and only 0.4 to 0.6 of the four highest measured constants, those of Nb₂O₅, SrTa₂O₆, LaLuO₃ and a bismuth borate.", "electronic_dielectric_constant": 4.3, "static_dielectric_constant": 23.5, "mean_born_charges_e": {"Na": 1.22, "Nb": 6.07, "O": -2.14, "Te": 4.35, "W": 5.65}}, "run_times": ["r²SCAN+rVV10 relaxation, perturbation theory with a field and Allen–Feldman sums in our DFT code, 6 runs (100 to 101 atoms): 707 to 809 s each on 16 vCPUs (AMD EPYC)."]}